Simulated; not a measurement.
{"material": "amorphous SiO₂/largely crystalline HfO₂ with an oxide layer of 75% U and 25% Te", "family": "dipole layers between amorphous silica and largely crystalline hafnia", "design": {"dopant": "Te", "codopant": "U", "share": 75}, "added_cations_1e14_per_cm2": {"Te": 1.81, "U": 5.44}, "method": "Learned potentials made this structure. NEP89 quenched the two films, and PET-MAD relaxed them, and then, with every mass set to 25 u, melted the middle of the stack at 5000 K, held it at 3200 K for 4.5 ps, cooled it to 1400 K in 9 ps and then to 100 K, and relaxed it. r²SCAN at 500 eV (PAW, Γ point, dipole correction) then relaxed it for up to 12 steps, towards 0.12 eV/Å. Atoms tagged 0 stayed where the potentials put them, and those tagged 2 moved as one body. The undoped stacks' and crystalline oxides' values were calculated beforehand in the DFT code, with the same PAW files. A threshold shift is the vacuum step of a blank, which is the same stack with a layer of HfO₂, less this stack's.", "check_against_measurements": "This method missed its check: for six elements, differences between mean shifts were 0.32 V off, where 0.25 was allowed and predicting no change gives 0.44. That supports a large change's direction, and not its size. The other quantities are unchecked. No measured shift was compared for Te. No measured shift was compared for U.", "limits": "There is no silicon channel, gate metal or fixed charge, and the layer was put at the interface by hand. The potentials have no explicit long-range electrostatics. PET-MAD's energies favour large dipoles more than r²SCAN's do, so it probably exaggerates differences between layers. The slab's free faces can set its gap. The melt's height is fixed by an assumed volume for each oxide, which the added thickness mostly repeats.", "note": "This is one small glass. Its step scatters from glass to glass by 0.6 to 1.2 V, depending on the layer, so only the mean of many is a prediction. A state's shares are as the DFT code divides it among the atoms, and another division would give other shares.", "zero_of_the_shifts": "The blank only adds HfO₂ to HfO₂, which should shift nothing, yet its vacuum step lies 0.26 ± 0.05 V from that of the stack with no layer, for an unknown cause. So the zero of these shifts is unsure by about that much, and those from the blank were mostly more negative than the measured ones.", "threshold_shift_of_all_cells_V": {"mean": -0.305, "standard_error": 0.071, "cells": 121, "mean_from_the_stack_with_no_layer": -0.029}, "r2SCAN": {"vacuum_step_hafnia_less_silica_eV": -2.005, "slab_gap_eV": 2.002, "highest_filled_state_shares": {"O": 0.77, "Si": 0.01, "Hf": 0.0, "U": 0.17, "Te": 0.04}, "lowest_empty_state_shares": {"O": 0.1, "Si": 0.0, "Hf": 0.01, "U": 0.9, "Te": 0.0}, "threshold_shift_V": 0.64, "largest_force_left_eV_per_angstrom": 0.102, "dopants": {"Te": {"effective_coordination_number": 3.4, "oxygen_bond_angstrom": 1.927, "share_of_its_oxygens_on_Si": 0.17, "share_of_its_oxygens_on_Hf": 0.0}, "U": {"effective_coordination_number": 4.15, "oxygen_bond_angstrom": 2.005, "share_of_its_oxygens_on_Si": 0.12, "share_of_its_oxygens_on_Hf": 0.36}}, "Si_O_Si_bridges": 44, "oxygens_on_one_Si": 8, "O_O_bonds": 0}, "structure_from_the_learned_potentials": {"cell_angstrom": [10.5, 10.5, 31.0], "elements": "O O O O O Si Si O Si Si Si Si O O O O O O Si O O O Si O Si Si O Si Si O O O O O O Si O O O O Si O O O O Si Si Si O O O Si Si Si O O O O O O O Si O O O Si O O Si Si O O Hf O O O Hf Hf O O O O Hf O O Hf O O Hf O Hf O O O Hf O O O O O Hf Hf O O O O O O O Hf O O O O O O O Hf Hf Hf Hf O O O O O Hf O O Hf Hf O O Hf Hf O O Hf Hf O Hf Hf O O O O O U O O O Te O O U O O O U O O U U O O O O O O O U O Te O", "tags": "000111011101001011000011101100111010001100010100101011000010011110001111122112112121112111222211122221122222211211121122211122222212112112111221111111111111111111111111111111", "positions_angstrom": [[0.65, 7.372, 8.94], [7.923, 1.244, 9.169], [8.606, 9.774, 6.156], [8.21, 0.73, 19.788], [2.653, 0.757, 11.382], [7.841, 6.591, 10.312], [7.054, 9.508, 6.598], [7.044, 3.44, 10.531], [8.222, 2.842, 9.56], [6.606, 4.42, 11.77], [3.577, 5.791, 7.531], [3.39, 8.072, 11.542], [9.646, 9.429, 8.463], [1.666, 3.479, 5.604], [8.748, 7.962, 10.387], [0.365, 2.667, 7.702], [3.286, 7.792, 15.347], [3.332, 6.439, 11.282], [6.63, 6.561, 7.334], [2.725, 1.775, 7.225], [2.504, 6.864, 6.932], [7.392, 6.573, 8.778], [2.594, 2.344, 11.845], [1.021, 2.59, 11.947], [4.964, 2.398, 13.48], [6.426, 0.661, 8.906], [5.711, 0.35, 10.324], [0.144, 3.826, 11.402], [10.016, 9.482, 6.895], [9.395, 3.806, 5.831], [0.442, 9.421, 10.747], [8.942, 5.6, 10.986], [6.621, 7.35, 18.009], [0.58, 0.2, 6.712], [1.078, 9.779, 14.53], [1.262, 1.297, 7.715], [8.175, 3.65, 8.144], [7.003, 2.709, 5.905], [9.598, 3.072, 10.385], [3.205, 3.602, 10.928], [0.353, 3.848, 6.555], [1.536, 0.612, 9.144], [5.041, 6.431, 7.622], [3.342, 2.372, 13.276], [3.737, 4.37, 6.785], [8.946, 5.506, 12.659], [5.783, 1.675, 6.214], [3.136, 2.977, 6.22], [5.333, 2.624, 15.042], [4.432, 2.27, 5.487], [1.1, 2.877, 16.909], [7.929, 3.869, 6.558], [2.672, 5.122, 10.515], [1.861, 10.192, 10.419], [6.676, 9.743, 8.171], [6.801, 7.912, 6.429], [5.627, 1.62, 7.848], [6.175, 0.134, 5.772], [6.495, 5.996, 11.139], [0.434, 5.36, 7.172], [0.163, 8.031, 6.479], [10.127, 8.486, 9.683], [2.86, 8.914, 10.237], [5.446, 0.953, 12.843], [5.428, 10.047, 17.164], [0.928, 6.899, 7.385], [2.892, 5.455, 8.962], [7.207, 5.324, 6.447], [5.757, 10.203, 11.829], [10.044, 2.464, 20.701], [1.072, 4.949, 10.684], [10.207, 4.534, 12.819], [3.506, 2.423, 20.064], [1.524, 0.035, 23.5], [10.268, 8.14, 25.51], [8.026, 5.872, 19.663], [6.686, 7.556, 20.043], [3.271, 1.451, 23.984], [4.924, 8.885, 19.781], [2.499, 0.607, 19.479], [6.773, 0.082, 25.455], [3.246, 1.212, 21.81], [10.269, 6.7, 23.987], [3.732, 7.457, 17.975], [10.249, 6.366, 21.656], [8.466, 4.979, 21.4], [5.02, 7.814, 23.696], [3.322, 3.865, 21.605], [1.681, 10.229, 21.287], [6.804, 3.81, 21.654], [5.021, 9.288, 25.085], [8.532, 5.286, 23.501], [3.27, 0.082, 25.456], [8.517, 7.812, 23.699], [5.403, 3.275, 16.938], [1.636, 8.76, 19.757], [5.144, 3.552, 19.828], [6.767, 8.14, 25.513], [5.02, 2.566, 23.693], [6.772, 5.331, 25.456], [5.021, 4.037, 25.084], [1.681, 5.025, 21.351], [7.943, 7.706, 15.842], [10.273, 5.331, 25.46], [3.271, 5.333, 25.458], [3.271, 8.142, 25.511], [8.532, 0.034, 23.501], [1.523, 5.285, 23.501], [10.273, 0.08, 25.458], [10.421, 7.677, 20.04], [10.396, 9.243, 21.49], [8.521, 2.563, 23.698], [1.659, 6.231, 19.7], [7.149, 9.509, 12.31], [3.172, 6.44, 21.865], [1.52, 7.813, 23.7], [6.844, 6.362, 21.854], [3.328, 7.588, 20.153], [3.269, 6.702, 23.986], [6.768, 6.702, 23.987], [1.521, 9.287, 25.086], [5.634, 6.441, 14.936], [6.727, 1.096, 21.884], [2.028, 3.73, 19.433], [5.025, 0.039, 23.5], [10.272, 2.89, 25.508], [8.521, 9.286, 25.086], [6.769, 2.892, 25.509], [1.523, 2.563, 23.696], [1.523, 4.036, 25.085], [8.47, 10.088, 21.339], [3.273, 2.891, 25.51], [0.069, 3.796, 21.485], [5.124, 4.908, 21.43], [6.77, 1.453, 23.985], [2.72, 10.103, 16.556], [5.113, 0.962, 19.865], [8.524, 4.037, 25.085], [5.074, 10.199, 21.453], [6.701, 9.035, 21.594], [6.828, 2.25, 20.068], [10.272, 1.45, 23.984], [5.022, 5.287, 23.499], [10.225, 1.254, 21.77], [3.877, 4.786, 17.024], [8.544, 8.46, 20.028], [2.472, 8.373, 12.845], [1.628, 4.687, 17.664], [4.976, 6.302, 20.033], [5.409, 3.657, 12.525], [9.913, 7.139, 18.131], [2.975, 9.416, 14.47], [4.804, 8.847, 11.878], [10.101, 0.182, 17.028], [8.344, 6.004, 17.396], [8.66, 3.197, 20.263], [7.642, 4.616, 13.005], [8.852, 2.521, 15.955], [7.367, 8.326, 14.081], [8.827, 6.996, 13.275], [3.278, 9.089, 21.679], [3.922, 10.44, 18.076], [9.612, 2.244, 17.54], [0.144, 1.901, 19.303], [5.857, 9.154, 14.734], [1.36, 5.82, 16.306], [3.972, 2.135, 17.891], [6.963, 2.496, 18.026], [6.487, 5.006, 16.999], [8.95, 9.805, 14.597], [4.841, 6.791, 16.547], [9.924, 4.319, 18.106], [10.233, 9.238, 15.817], [9.018, 5.388, 15.831]]}, "structure_after_r2SCAN": {"cell_angstrom": [10.5, 10.5, 31.0], "elements": "O O O O O Si Si O Si Si Si Si O O O O O O Si O O O Si O Si Si O Si Si O O O O O O Si O O O O Si O O O O Si Si Si O O O Si Si Si O O O O O O O Si O O O Si O O Si Si O O Hf O O O Hf Hf O O O O Hf O O Hf O O Hf O Hf O O O Hf O O O O O Hf Hf O O O O O O O Hf O O O O O O O Hf Hf Hf Hf O O O O O Hf O O Hf Hf O O Hf Hf O O Hf Hf O Hf Hf O O O O O U O O O Te O O U O O O U O O U U O O O O O O O U O Te O", "tags": "000111011101001011000011101100111010001100010100101011000010011110001111122112112121112111222211122221122222211211121122211122222212112112111221111111111111111111111111111111", "positions_angstrom": [[0.65, 7.372, 8.94], [7.923, 1.244, 9.169], [8.606, 9.774, 6.156], [8.128, 0.626, 19.442], [2.707, 0.677, 11.355], [7.872, 6.569, 10.294], [7.054, 9.508, 6.598], [7.022, 3.432, 10.484], [8.22, 2.833, 9.543], [6.603, 4.405, 11.722], [3.577, 5.791, 7.531], [3.415, 8.012, 11.447], [9.646, 9.429, 8.463], [1.666, 3.479, 5.604], [8.78, 7.929, 10.391], [0.365, 2.667, 7.702], [3.461, 7.771, 15.056], [3.383, 6.375, 11.257], [6.63, 6.561, 7.334], [2.725, 1.775, 7.225], [2.504, 6.864, 6.932], [7.392, 6.573, 8.778], [2.617, 2.272, 11.777], [1.044, 2.496, 11.88], [4.969, 2.37, 13.385], [6.426, 0.661, 8.906], [5.663, 0.344, 10.29], [0.17, 3.743, 11.366], [10.016, 9.482, 6.895], [9.395, 3.806, 5.831], [0.481, 9.391, 10.735], [8.958, 5.536, 10.928], [6.506, 7.376, 17.648], [0.58, 0.2, 6.712], [1.113, 9.87, 14.208], [1.262, 1.297, 7.715], [8.175, 3.65, 8.144], [7.003, 2.709, 5.905], [9.598, 3.034, 10.365], [3.226, 3.528, 10.861], [0.353, 3.848, 6.555], [1.536, 0.612, 9.144], [5.041, 6.431, 7.622], [3.348, 2.329, 13.218], [3.737, 4.37, 6.785], [8.973, 5.412, 12.595], [5.783, 1.675, 6.214], [3.136, 2.977, 6.22], [5.335, 2.596, 14.941], [4.432, 2.27, 5.487], [0.962, 2.78, 16.578], [7.929, 3.869, 6.558], [2.696, 5.062, 10.496], [1.892, 10.142, 10.373], [6.676, 9.743, 8.171], [6.801, 7.912, 6.429], [5.627, 1.62, 7.848], [6.175, 0.134, 5.772], [6.528, 6.0, 11.144], [0.434, 5.36, 7.172], [0.163, 8.031, 6.479], [10.137, 8.48, 9.675], [2.899, 8.867, 10.145], [5.472, 0.925, 12.789], [5.159, 9.892, 16.812], [0.928, 6.899, 7.385], [2.892, 5.455, 8.962], [7.207, 5.324, 6.447], [5.764, 10.173, 11.772], [9.948, 2.327, 20.344], [1.102, 4.891, 10.688], [10.221, 4.436, 12.783], [3.378, 2.309, 19.708], [1.439, -0.143, 23.146], [10.184, 7.963, 25.156], [7.965, 5.8, 19.301], [6.599, 7.471, 19.713], [3.186, 1.274, 23.629], [4.816, 8.781, 19.447], [2.366, 0.485, 19.174], [6.688, -0.096, 25.101], [3.156, 1.054, 21.467], [10.184, 6.522, 23.632], [3.529, 7.381, 17.688], [10.137, 6.208, 21.32], [8.374, 4.859, 21.038], [4.935, 7.637, 23.342], [3.254, 3.7, 21.26], [1.591, 10.069, 20.966], [6.687, 3.678, 21.265], [4.936, 9.11, 24.731], [8.447, 5.109, 23.147], [3.186, -0.095, 25.102], [8.433, 7.635, 23.345], [5.292, 3.204, 16.815], [1.548, 8.637, 19.421], [5.03, 3.443, 19.387], [6.682, 7.963, 25.159], [4.935, 2.388, 23.339], [6.687, 5.153, 25.101], [4.936, 3.86, 24.73], [1.598, 4.853, 21.001], [8.337, 7.805, 15.75], [10.189, 5.154, 25.106], [3.186, 5.155, 25.104], [3.187, 7.965, 25.157], [8.447, -0.143, 23.147], [1.438, 5.107, 23.147], [10.188, -0.097, 25.104], [10.337, 7.536, 19.712], [10.305, 9.091, 21.163], [8.436, 2.386, 23.344], [1.55, 6.117, 19.417], [7.175, 9.474, 12.16], [3.135, 6.246, 21.51], [1.435, 7.635, 23.346], [6.752, 6.216, 21.489], [3.227, 7.442, 19.827], [3.184, 6.525, 23.631], [6.683, 6.524, 23.632], [1.436, 9.11, 24.732], [5.899, 6.6, 14.845], [6.649, 0.95, 21.532], [1.929, 3.647, 19.091], [4.941, -0.139, 23.146], [10.188, 2.713, 25.154], [8.436, 9.109, 24.731], [6.684, 2.714, 25.155], [1.439, 2.386, 23.342], [1.438, 3.859, 24.731], [8.391, 9.961, 20.979], [3.188, 2.713, 25.156], [-0.004, 3.631, 21.154], [5.02, 4.789, 21.048], [6.685, 1.276, 23.631], [2.538, 9.914, 16.263], [5.005, 0.857, 19.538], [8.439, 3.859, 24.731], [4.976, 10.072, 21.11], [6.615, 8.903, 21.244], [6.736, 2.121, 19.744], [10.187, 1.272, 23.63], [4.937, 5.11, 23.145], [10.119, 1.106, 21.408], [3.679, 4.71, 16.726], [8.462, 8.36, 19.654], [2.441, 8.311, 12.713], [1.478, 4.61, 17.285], [4.909, 6.191, 19.647], [5.39, 3.658, 12.468], [9.948, 6.962, 17.808], [2.979, 9.419, 14.235], [4.797, 8.818, 11.863], [10.02, 0.101, 16.672], [8.272, 5.989, 17.054], [8.575, 3.09, 19.918], [7.661, 4.542, 12.938], [8.806, 2.353, 15.559], [7.478, 8.282, 13.909], [8.89, 6.919, 13.176], [3.189, 8.929, 21.349], [3.722, 10.277, 17.806], [9.481, 2.116, 17.179], [0.048, 1.799, 18.948], [6.151, 9.278, 14.606], [1.173, 5.635, 15.852], [3.829, 1.951, 17.576], [6.947, 2.423, 17.712], [6.235, 5.006, 16.877], [9.068, 9.71, 14.213], [4.788, 6.69, 16.356], [9.795, 4.243, 17.662], [10.322, 9.169, 15.482], [8.594, 5.226, 15.458]]}, "run_times": ["melt and quench of 2 cells with the learned potential PET-MAD, 64 runs (174 atoms): 2,227 to 6,177 s each on 4 vCPUs (AMD EPYC, Intel Xeon).", "r²SCAN relaxation, 127 runs (174 atoms): 573 to 6,241 s each on 16 vCPUs (AMD EPYC, Intel Xeon).", "HSE06 single point, 4 runs (174 atoms): 844 to 1,177 s each on 16 vCPUs (AMD EPYC)."]}